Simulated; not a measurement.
{"formula": "Y2CoGe", "space_group": "Amm2", "property": "electric field gradients and quadrupole couplings", "method": {"name": "r²SCAN", "program": "dft", "known_error": "In our tests on 74 crystals, none a known magnet or with a U, 83 quadrupole couplings lay typically 10% from the measured ones, but small ones can be far off, and in four salts with nearly degenerate d orbitals Fe's Mössbauer splittings were mostly 1.6 to 3 times too large."}, "notes": ["The gradients are for atoms at rest. Vzz is the tensor's principal value of largest size. A coupling is the size of eQVzz/h, for the isotope's tabulated quadrupole moment Q (Stone, IAEA, INDC(NDS)-0833, 2021). A site's number counts its element's sites in the structure's order.", "The gradients are those of the magnetic state, whose order, uneven filling of the orbitals or slight distortion can give a site a gradient or an asymmetry that the structure's symmetry forbids. Where it makes a site's atoms differ, the largest is given. An NQR line leaves out the hyperfine field of that order, which would split it.", "The remaining notes are on the crystal's structure and ground state.", "r²SCAN puts the magnetic metals Cr, Fe and Co too low in energy beside many of their compounds, so one that has been made can seem unstable, most of all where that element is among its competing phases.", "r²SCAN can give a metal moments that are too large, or that the real one lacks, and can choose the wrong order."], "caution": "Some of these results are doubtful; see the notes after them.", "structure": {"cell": {"a": 4.081, "b": 3.995, "c": 10.845}, "sites": [["Y", "2a", 0, 0, 0], ["Y", "2b", 0.5, 0, 0.2786], ["Co", "2a", 0, 0, 0.7125], ["Ge", "2b", 0.5, 0, 0.5683]], "relaxed_in": "r²SCAN", "starting_structure": "a calculated one from the Open Quantum Materials Database"}, "values": {"sites": {"Y1": {"Vzz_1e21_V_per_m2": -0.68, "asymmetry": 0.4}, "Y2": {"Vzz_1e21_V_per_m2": 1.77, "asymmetry": 0.73}, "Co": {"Vzz_1e21_V_per_m2": 5.31, "asymmetry": 0.83, "Vzz_axis": "along b", "isotope": "59Co", "quadrupole_coupling_size_MHz": 54.0, "highest_NQR_line_MHz": 10.7}, "Ge": {"Vzz_1e21_V_per_m2": 0.89, "asymmetry": 0.14, "isotope": "73Ge", "quadrupole_coupling_size_MHz": 4.24, "highest_NQR_line_MHz": 0.705}}}, "ground_state": {"method": "r²SCAN", "program": "dft", "energy_above_hull_meV_per_atom": 116, "magnetic_order": "ferromagnetic"}, "notes_on_the_results": {"notes": ["By Löwdin's projections, Co's d orbitals hold 7.77 electrons, and dxy + dx²−y² − (dxz + dyz)/2 − dz² is −0.02, with z along the axis of Vzz. These counts move charge from anions to cations, so they compare only between sites with like neighbours, and to about 0.03 electron. A positive imbalance makes Vzz more positive, but uneven p orbitals, which aren't counted, often outweigh it.", "At Y1, Y2 and Ge, a coarser mesh of k-points may change the gradient by up to a quarter, or by 0.04 × 10²¹ V/m² where it is small.", "Where the asymmetry is near 1, Vzz's sign and axis say little."]}, "run_times": {"this_property": ["r²SCAN single point with electric field gradients, 2 runs (4 atoms, spin-polarised): 2.3 min (4,500 k-points) and 2.3 min (11,760 k-points) on 16 vCPUs (AMD EPYC).", "r²SCAN single point (4 atoms, 2,376 k-points, spin-polarised): 62 s on 16 vCPUs (AMD EPYC).", "Together these used 90 vCPU-minutes."]}}